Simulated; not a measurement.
{"formula": "La2Cu3GaAl4", "space_group": "P-4m2", "property": "optical response and colour of a metal", "method": {"name": "r²SCAN", "program": "dft", "known_error": "In our tests on 21 metals, its reflectance near 633 nm missed the measured one by 4 percentage points in the median, but by 19 to 28 in copper, TiN and AuAl₂, and in an earlier test by 38 in VN."}, "notes": ["The spectrum is that of independent particles, without local fields or spin–orbit coupling. The free electrons' damping isn't calculated, but taken as 0.1 eV. The transitions between bands are smeared by 0.1 eV, and their lifetimes, which would smooth peaks and dips, are left out.", "A reflectance is a flat surface's at normal incidence, and the colour is that of its mirror reflection in daylight. They and ε are means over polarisations. The film is free-standing and has that mean ε, and the sunlight is AM1.5G. The sphere is far smaller than the wavelength, and a value for a range is a mean over photon energy. The dip is the lowest clear local minimum from 390 to 750 nm, and its place is only rough.", "r²SCAN puts the filled d bands of Cu too high, so any transitions from them begin too low, in a true metal by some tenths of an eV. r²SCAN misplaces the f levels of La, so the transitions from or to them are unreliable.", "The lowest plasmon is taken as the first energy at which ε₁ rises through zero with an ε₂ under 2, or under 5 if that zero is sharp. The strongest peak of energy loss can lie far higher. Over 8 eV ε₁ often grazes zero, so the plasmon can be many eV wide, and another zero could have counted. Its energy hasn't been tested against measurement."], "structure": {"cell": {"a": 4.278, "c": 10.39}, "sites": [["La", "2g", 0, 0.5, 0.2506], ["Cu", "1a", 0, 0, 0], ["Cu", "2g", 0, 0.5, 0.6265], ["Ga", "1b", 0.5, 0.5, 0], ["Al", "1c", 0.5, 0.5, 0.5], ["Al", "1d", 0, 0, 0.5], ["Al", "2g", 0, 0.5, 0.8633]], "relaxed_in": "r²SCAN", "starting_structure": "a calculated one from the Alexandria database"}, "values": {"unscreened_plasma_energy_of_free_electrons_eV": 4.65, "least_unscreened_plasma_energy_over_polarisations_eV": 3.65, "polarisation_of_plasmon_and_onset": "across c", "lowest_plasmon_eV": 13.37, "interband_onset_eV": null, "reflectance_percent": {"450 nm": 57, "550 nm": 53, "633 nm": 53, "650 nm": 52}, "permittivity_at_633_nm": {"ε1": 2.1, "ε2": 21}, "dip_in_reflectance": {"wavelength_nm": 690, "reflectance_percent": 49}, "interband_ε2": {"0.5 eV": 58, "0.75 eV": 30, "1 eV": 22, "1.25 eV": 20, "1.5 eV": 19, "2 eV": 21, "3 eV": 12, "5 eV": 9.4}, "colour_CIELAB": {"L*": 78, "a*": 2, "b*": -2, "C*": 3}, "sunlight_absorbed_by_an_opaque_piece_percent": 41, "daylight_through_a_10_nm_film_percent": 24, "width_of_hyperbolic_range_eV": 0.0, "absorption_of_a_small_sphere_in_water_um2_per_um3": {"400 to 700 nm": 15, "700 to 1350 nm": 6.9}, "mean_interband_ε2_from_800_to_2500_nm": 27}, "ground_state": {"method": "r²SCAN", "program": "dft", "energy_above_hull_meV_per_atom": 45, "magnetic_order": "none"}, "notes_on_the_results": {"notes": ["The free electrons' plasma energy is 4.65 eV (5.1 across c and 3.6 along c). The plasmon is given for light polarised across c, where the crystal conducts best. That polarisation's ε₁ first rises through zero at 1.66 eV, but with an ε₂ of 17 that is too damped to count as a plasmon. The lowest zero that is sharp, or has little loss, is the plasmon at 13.37 eV.", "For light polarised across c, the ε₂ of the transitions between bands is already over 1 at 0.3 eV, the lowest energy that is looked at, so no onset is given. A clear window, in which it stays under 1 just above the plasmon, is looked for only where the plasmon lies under 5 eV.", "At 633 nm, by axis, ε is 3.3 + 24i across c and −0.39 + 15i along c. Depending on the polarisation, it reflects 55% across c and 49% along c, a contrast of 5 points by the unrounded values.", "The absorption of a small sphere of it in water has no strong, clear peak between 0.5 and 5 eV, but rises to 57 μm² per μm³ by 5 eV. The sphere's plasmon needs ε₁ near −3.5 and a small ε₂.", "From 2.24 eV to 2.75 eV, ε₁ is negative for one polarisation and positive for another, and that is the widest of several such stretches. But to count as hyperbolic it has to be larger in size than ε₂ in both, and no such range is 0.05 eV wide. Within that stretch it comes nearest at 2.62 eV, where ε is −2.4 + 20i across c and 1.8 + 15i along c."]}, "run_times": {"this_property": ["r²SCAN single point with independent-particle optics (10 atoms, 294 k-points, 147-point k-mesh for the optics, 134 bands, k·p interpolation between the k-points): 79 s on 4 vCPUs (AMD EPYC)."]}}